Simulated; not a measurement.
{"formula": "TaON", "space_group": "C2/m", "property": "vacancy", "of": {"defect": "O vacancy", "site": ["O", "4i", 0.3649, 0, 0.7892], "charge": 0}, "method": {"name": "r²SCAN supercell, relaxed in a fixed cell", "program": "dft", "known_error": "In 25 pure metals the vacancy's energy was 0.3 eV from the measured one on average and up to 1.1 eV off, and O's in twelve oxides 0.8 eV and up to 1.9; no alloy or metallic compound was checked, and of magnetic compounds only two oxides, whose O vacancies were 0.3 and 0.9 eV too high."}, "notes": ["It is in a supercell of 96 atoms that repeats every 10.2 Å.", "In the compound the chemical potential of O is at most its element's, and wherever it is lower, the vacancy costs less by as much.", "Only the neutral defect was calculated, though in a crystal with a gap a charged one may cost less.", "An element's sites are numbered in the order in which the structure lists them.", "The values leave out spin–orbit coupling.", "The remaining notes are on the crystal's structure and ground state.", "A real form can lie above another if it is made at high pressure or temperature. DFT can also misrank two forms, as r²SCAN puts rutile above anatase, and hcp Co above bcc.", "The gap in r²SCAN is typically 20 to 30% too narrow, by our tests."], "values": {"formation_energy_with_its_atom_put_in_its_element_eV": 6.08, "the_same_with_no_atom_moved_eV": 6.23, "element_as": "O₂ molecules", "change_of_net_moment_muB": 0.0}, "structure": {"cell": {"a": 13.063, "b": 3.857, "c": 6.722, "beta": 107.68}, "sites": [["Ta", "4i", 0.1023, 0, 0.2078], ["Ta", "4i", 0.1885, 0, 0.8049], ["O", "4i", 0.1403, 0, 0.5065], ["O", "4i", 0.3649, 0, 0.7892], ["N", "4i", 0.0543, 0, 0.863], ["N", "4i", 0.2586, 0, 0.1476]], "relaxed_in": "r²SCAN", "starting_structure": "a measured one from the Crystallography Open Database"}, "ground_state": {"method": "r²SCAN", "program": "dft", "energy_above_hull_meV_per_atom": 42, "magnetic_order": "none"}, "notes_on_the_results": {"notes": ["Of the sites that DFT relaxed, the cheapest is O2.", "Relaxing moves the nearest atoms: 3 Ta by 0.01 Å inwards on average.", "The crystal's gap in r²SCAN is 2.64 eV, and the vacancy leaves 2.0 electrons in it, about 1.8 eV above the valence band.", "A learned potential (PET-OMat) gave DFT its first guesses, and found no other low minimum by pushing the atoms around this vacancy. Also relaxed: O1 from its first guess, 0.50 eV higher (its largest move is Ta's 0.41 Å and its highest filled level lies about 2.3 eV above the valence band); O1 from the undistorted crystal, 0.80 eV higher (its largest move is Ta's 0.17 Å and its highest filled level lies about 1.9 eV above the valence band).", "The remaining notes are on the crystal's structure and ground state.", "The crystal lies 42 meV per atom above another structure of this formula, a measured one (COD 1525454) in space group P2_1/c."]}, "run_times": {"this_property": ["The learned potential PET-OMat, relaxations of a supercell with a vacancy (95 atoms, 2 defect positions): 1.9 min on 16 vCPUs (AMD EPYC).", "r²SCAN relaxation in a fixed cell, 4 runs (9 k-points): from 46 s (96 atoms, 5 steps) to 88 s (95 atoms, 12 steps) on 16 vCPUs (AMD EPYC), summing to 4.6 min.", "r²SCAN single point, 9 runs (95 atoms): from 36 s (9 k-points) to 77 s (9 k-points, spin-polarised) on 16 vCPUs (AMD EPYC), summing to 8.7 min.", "r²SCAN single point, 2 runs (12 atoms): 12 s (144 k-points) and 14 s (72 k-points) on 4 vCPUs (AMD EPYC).", "Together these used 4.1 vCPU-hours.", "Its runs, timed or not, include those on the perfect crystal, but not any shared ones behind its element's energy."]}}